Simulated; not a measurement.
{"series": "β-Hydride elimination from OMe in Zr(OMe)Z3, in the gas", "what_changes": "the ligand Z, which stays", "about": "These values are gathered from the members' own records, and the series may have further members that aren't given here. A pair of members is compared in the methods that have both. The methods disagree on it if two put it in opposite orders, each by more than any stated margin, and it's otherwise too close to tell if one is within that margin. Signs are counted likewise. A percentage is null where the mean size is within the margin. Agreement between methods doesn't show that they're right.", "quantities": [{"quantity": "the reaction's enthalpy at 298 K, in kJ/mol", "methods_and_checks": ["Single points, in Gaussian bases, on PBE0-D3(BJ) structures, with shared vibrational and spin–orbit terms. CCSD(T) is in a triple-zeta basis, with MP2's correction to quadruple zeta. A member may never have been made. The check that follows covers only the members that are marked as within it. On 16 measured enthalpies of reductive elimination (of H2, CH4, SiH4 or a halogen, mostly from groups 13 and 14), ωB97M-V is off by a mean of 11 kJ/mol (3.7%), and passes the marks that were set beforehand."], "members": [{"member": "ZrCl3(OMe) (Z = Cl)", "ωB97M-V": 289.1, "PBE0-D3(BJ)": 299.7, "r²SCAN-D4": 300.6, "ωB97M(2)": 294.4, "CCSD(T)": 289.7}, {"member": "Zr(NMe2)3(OMe) (Z = NMe2, dimethylamido)", "ωB97M-V": 249.5, "PBE0-D3(BJ)": 258.9, "r²SCAN-D4": 257.7, "ωB97M(2)": 250.3, "CCSD(T)": 248.3}, {"member": "Zr(OMe)4 (Z = OMe, methoxo)", "ωB97M-V": 249.1, "PBE0-D3(BJ)": 259.3, "r²SCAN-D4": 259.0, "ωB97M(2)": 250.2, "CCSD(T)": 249.3}], "agreement": {"margin": 4.0, "all methods": {"on_each_member's_sign": {"agree": 3, "disagree": 0}, "on_each_pair's_order": {"agree": 2, "disagree": 0, "too_close_to_tell": 1}}, "PBE0-D3(BJ) against ωB97M-V": {"on_each_member's_sign": {"agree": 3, "disagree": 0}, "on_each_pair's_order": {"agree": 2, "disagree": 0, "too_close_to_tell": 1}, "mean_difference": 10.1, "mean_absolute_difference_as_percent_of_the_mean_size": 3.8, "mean_absolute_difference_in_changes_between_members_as_percent_of_their_mean_size": 3.0}, "r²SCAN-D4 against ωB97M-V": {"on_each_member's_sign": {"agree": 3, "disagree": 0}, "on_each_pair's_order": {"agree": 2, "disagree": 0, "too_close_to_tell": 1}, "mean_difference": 9.87, "mean_absolute_difference_as_percent_of_the_mean_size": 3.8, "mean_absolute_difference_in_changes_between_members_as_percent_of_their_mean_size": 8.3}, "ωB97M(2) against ωB97M-V": {"on_each_member's_sign": {"agree": 3, "disagree": 0}, "on_each_pair's_order": {"agree": 2, "disagree": 0, "too_close_to_tell": 1}, "mean_difference": 2.4, "mean_absolute_difference_as_percent_of_the_mean_size": 0.9, "mean_absolute_difference_in_changes_between_members_as_percent_of_their_mean_size": 11.2}, "CCSD(T) against ωB97M-V": {"on_each_member's_sign": {"agree": 3, "disagree": 0}, "on_each_pair's_order": {"agree": 2, "disagree": 0, "too_close_to_tell": 1}, "mean_difference": -0.133, "mean_absolute_difference_as_percent_of_the_mean_size": 0.3, "mean_absolute_difference_in_changes_between_members_as_percent_of_their_mean_size": 4.5}}}, {"quantity": "the saddle point's enthalpy over the separate reactants at 298 K, in kJ/mol", "methods_and_checks": ["Single points, in Gaussian bases, on PBE0-D3(BJ) structures, with shared vibrational and spin–orbit terms. CCSD(T) is in a triple-zeta basis, with MP2's correction to quadruple zeta. A member may never have been made. The check that follows covers only the members that are marked as within it. A check on 9 measured activation energies (of β-hydride elimination from alkyls of B, Al and Ga, and of the decay of SiH4, Si2H6 and GeH4) missed its marks, as only 5 gave a saddle in PBE0. With ωB97M-V added for such saddles, 9 of the same cases give one, and ωB97M-V is off by a mean of 10 kJ/mol (6.3%), and most on Si2H6, whose saddle lies under its products. Its changes between like molecules are 83% off, and too few are clear for a verdict."], "members": [{"member": "ZrCl3(OMe) (Z = Cl)", "note": "In enthalpy the saddle lies below the separate products, so parting those takes more than this barrier.", "ωB97M-V": 247.8, "PBE0-D3(BJ)": 259.3, "r²SCAN-D4": 255.1, "ωB97M(2)": 252.9, "CCSD(T)": 250.2}, {"member": "Zr(NMe2)3(OMe) (Z = NMe2, dimethylamido)", "note": "In enthalpy the saddle lies below the separate products, so parting those takes more than this barrier.", "ωB97M-V": 235.9, "PBE0-D3(BJ)": 239.0, "r²SCAN-D4": 235.3, "ωB97M(2)": 237.5, "CCSD(T)": 235.6}, {"member": "Zr(OMe)4 (Z = OMe, methoxo)", "note": "In enthalpy the saddle lies below the separate products, so parting those takes more than this barrier.", "ωB97M-V": 228.1, "PBE0-D3(BJ)": 240.2, "r²SCAN-D4": 232.8, "ωB97M(2)": 230.6, "CCSD(T)": 229.9}], "agreement": {"margin": 4.0, "all methods": {"on_each_member's_sign": {"agree": 3, "disagree": 0}, "on_each_pair's_order": {"agree": 2, "disagree": 0, "too_close_to_tell": 1}}, "PBE0-D3(BJ) against ωB97M-V": {"on_each_member's_sign": {"agree": 3, "disagree": 0}, "on_each_pair's_order": {"agree": 2, "disagree": 0, "too_close_to_tell": 1}, "mean_difference": 8.9, "mean_absolute_difference_as_percent_of_the_mean_size": 3.8, "mean_absolute_difference_in_changes_between_members_as_percent_of_their_mean_size": 45.7}, "r²SCAN-D4 against ωB97M-V": {"on_each_member's_sign": {"agree": 3, "disagree": 0}, "on_each_pair's_order": {"agree": 2, "disagree": 0, "too_close_to_tell": 1}, "mean_difference": 3.8, "mean_absolute_difference_as_percent_of_the_mean_size": 1.8, "mean_absolute_difference_in_changes_between_members_as_percent_of_their_mean_size": 40.1}, "ωB97M(2) against ωB97M-V": {"on_each_member's_sign": {"agree": 3, "disagree": 0}, "on_each_pair's_order": {"agree": 3, "disagree": 0}, "mean_difference": 3.07, "mean_absolute_difference_as_percent_of_the_mean_size": 1.3, "mean_absolute_difference_in_changes_between_members_as_percent_of_their_mean_size": 17.8}, "CCSD(T) against ωB97M-V": {"on_each_member's_sign": {"agree": 3, "disagree": 0}, "on_each_pair's_order": {"agree": 3, "disagree": 0}, "mean_difference": 1.3, "mean_absolute_difference_as_percent_of_the_mean_size": 0.6, "mean_absolute_difference_in_changes_between_members_as_percent_of_their_mean_size": 13.7}}}]}